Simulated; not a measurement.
{"formula": "Sr2Rh3PtGa4", "space_group": "P-4m2", "property": "plasma frequency and Fermi velocity", "method": {"name": "r²SCAN", "program": "The DFT code and BoltzTraP2 26.3.1", "known_error": "In our tests on 28 metals, its plasma frequencies missed the measured ones by 13% in the median and were mostly too high, most of all in the magnets Fe and FeSn, at 1.7 and 2.6 times the measured."}, "notes": ["BoltzTraP2 interpolated the bands from 126 irreducible k-points. The sums over the Fermi surface are at 300 K, without spin–orbit coupling. The plasma frequency is Drude's, unscreened. All electrons are taken to have one mean free path λ, which isn't calculated. Correlations that make electrons heavier are left out."], "structure": {"cell": {"a": 4.313, "c": 10.248}, "sites": [["Sr", "2g", 0, 0.5, 0.246], ["Rh", "1a", 0, 0, 0], ["Rh", "2g", 0, 0.5, 0.6244], ["Pt", "1b", 0.5, 0.5, 0], ["Ga", "1c", 0.5, 0.5, 0.5], ["Ga", "1d", 0, 0, 0.5], ["Ga", "2g", 0, 0.5, 0.8721]], "relaxed_in": "r²SCAN", "starting_structure": "a calculated one from the Alexandria database"}, "values": {"plasma_frequency_eV": 3.77, "rms_fermi_velocity_1e5_m_per_s": 5.22, "resistivity_times_mean_free_path_1e-16_ohm_m2": 18.9, "lowest_plasma_frequency_eV": 2.83, "highest_plasma_frequency_eV": 4.17, "resistivity_times_mean_free_path_along_best_axis_1e-16_ohm_m2": 15.6, "resistivity_times_mean_free_path_along_worst_axis_1e-16_ohm_m2": 32.3}, "ground_state": {"method": "r²SCAN", "program": "dft", "energy_above_hull_meV_per_atom": 40, "magnetic_order": "none"}, "notes_on_the_results": {"notes": ["The plasma frequency is 4.17 eV in the ab plane and 2.83 along c, with a root mean square of 3.77. On their own k-mesh, these sums have 0.38 states per eV and atom at the Fermi level.", "The resistivity times λ is 15.6 × 10⁻¹⁶ Ω m² in the ab plane and 32.3 along c, with a harmonic mean of 18.9."]}, "run_times": {"this_property": ["r²SCAN single point with band energies (10 atoms, 256 k-points, bands at 50 k-points): 32 s on 4 vCPUs (AMD EPYC).", "r²SCAN single point with band energies, 2 runs (10 atoms, 256 k-points): 16 s (bands at 126 k-points) and 42 s (bands at 320 k-points) on 16 vCPUs (AMD EPYC).", "BoltzTraP2, band interpolation and Boltzmann transport, 2 runs (10 atoms, 11 bands): 6 s (50 irreducible k-points) and 7 s (126 irreducible k-points) on 4 vCPUs (AMD EPYC).", "Together these used 18 vCPU-minutes."]}}